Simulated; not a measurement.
{"formula": "C10H12O3", "space_group": "P-1", "property": "effective masses", "method": {"name": "r²SCAN+rVV10 without spin–orbit coupling or phonons, as the bare bands' conductivity masses, averaged over each edge's carriers at 300 K", "program": "The DFT code and BoltzTraP2 26.3.1"}, "notes": ["A carrier's mass is the harmonic mean over directions.", "The distance to the next band is the least at one k-point, among the states within 0.1 eV of the edge.", "A density-of-states mass gives the effective density of states at 300 K, and can lie under the conductivity mass where a band isn't parabolic.", "Coordinates of k are in the reciprocal axes of the conventional cell.", "The remaining notes are on the crystal's structure and ground state.", "In a crystal of molecules, the gap in r²SCAN+rVV10 was typically 35 to 45% narrower than by G₀W₀ in our tests."], "caution": "Some of these results are doubtful; see the notes after them.", "structure": {"cell": {"a": 6.613, "b": 6.734, "c": 10.554, "alpha": 72.62, "beta": 83.16, "gamma": 67.98}, "sites": [["C", "2i", 0.0286, 0.3034, 0.4106], ["C", "2i", 0.2057, 0.5965, 0.5508], ["C", "2i", 0.2229, 0.8086, 0.1524], ["C", "2i", 0.2714, 0.7122, 0.8238], ["C", "2i", 0.307, 0.403, 0.2771], ["C", "2i", 0.3279, 0.3118, 0.941], ["C", "2i", 0.3431, 0.8761, 0.7412], ["C", "2i", 0.3751, 0.5706, 0.1913], ["C", "2i", 0.4097, 0.489, 0.8568], ["C", "2i", 0.4466, 0.1805, 0.3114], ["H", "2i", 0.0404, 0.1755, 0.3628], ["H", "2i", 0.0556, 0.8222, 0.1804], ["H", "2i", 0.1258, 0.2198, 0.5014], ["H", "2i", 0.1061, 0.756, 0.8634], ["H", "2i", 0.1537, 0.3821, 0.9612], ["H", "2i", 0.23, 0.8806, 0.0452], ["H", "2i", 0.237, 0.0499, 0.7156], ["H", "2i", 0.2677, 0.9107, 0.1995], ["H", "2i", 0.3538, 0.1834, 0.8908], ["H", "2i", 0.3946, 0.0523, 0.3786], ["H", "2i", 0.4132, 0.2288, 0.0358], ["H", "2i", 0.4349, 0.6817, 0.4471], ["O", "2i", 0.0976, 0.4717, 0.3255], ["O", "2i", 0.2737, 0.7478, 0.4691], ["O", "2i", 0.3179, 0.3985, 0.5909]], "relaxed_in": "r²SCAN+rVV10", "starting_structure": "a measured one from the Crystallography Open Database"}, "values": {"electron_mass_mₑ": 2.3, "electron_masses_by_direction_mₑ": {"at 6° from b": 1.2, "at 10° from the normal to the ab plane": 2.8, "at 11° from the normal to the bc plane": 8.5}, "electron_density_of_states_mass_mₑ": 2.7, "effective_density_of_conduction_states_at_300_K_per_cm3": 1.1e+20, "conduction_bottom_at": "zone-boundary point k = (0, 0.5, 0.5)", "distance_to_the_next_conduction_band_eV": 0.32, "hole_mass_mₑ": 7.2, "hole_masses_by_direction_mₑ": {"at 8° from a": 3.5, "at 22° from the normal to the ac plane": 12, "at 5° from the normal to the ab plane": 18}, "hole_density_of_states_mass_mₑ": 6.2, "effective_density_of_valence_states_at_300_K_per_cm3": 3.9e+20, "valence_top_at": "zone-boundary point k = (0.5, 0.5, 0)", "distance_to_the_next_valence_band_eV": 0.0}, "ground_state": {"method": "r²SCAN+rVV10", "program": "dft", "energy_above_hull_meV_per_atom": 153, "magnetic_order": "none"}, "notes_on_the_results": {"notes": ["The remaining notes are on the crystal's structure and ground state.", "Its volume ends 6% smaller than in the measured structure from which it began. The calculation leaves out thermal and zero-point expansion."], "on_the_method": {"known_error": "We have no test on crystals of molecules or on bands as narrow as its holes', whose masses depend strongly on the functional, and whose real carriers often hop as small polarons."}}, "run_times": {"this_property": ["r²SCAN+rVV10 single point with band energies, 5 runs (50 atoms, 24 k-points): from 14 s (bands at 74 k-points) to 26 s (bands at 320 k-points) on 16 vCPUs (AMD EPYC), summing to 1.7 min.", "BoltzTraP2, band interpolation and Boltzmann transport (50 atoms, 5 bands, 557 irreducible k-points): 6 s on 4 vCPUs (AMD EPYC).", "Together these used 27 vCPU-minutes."]}}